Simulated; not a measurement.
{"formula": "Sc2Te3", "space_group": "C2/m", "property": "surface energy and band edges", "of": {"face": "(1 3 1)", "termination": "Sc2Te3, with Sc2Te3 at 2.91 Å beneath it as cut"}, "method": {"name": "r²SCAN+rVV10 on a slab, with HSE06 for the band edges that are marked so", "program": "dft", "known_error": "In our tests on ten faces, ionisation energies were on average 0.4 eV off in HSE06 and 0.8 in r²SCAN, and up to 1.1 and 1.7 too low (MgO), and seven faces' affinities 0.3 and 0.4 eV off on average, and up to 0.9 and 1.2; the surface energy is untested."}, "notes": ["The cut breaks 7.9 Sc–Te (2.91 to 2.94 Å) bonds per nm², for the two new faces together.", "The slab is bare and stoichiometric. A learned potential (PET-OMat) chose its cut and starting positions, from which r²SCAN+rVV10 relaxed it, with its middle held. A reconstruction may have been missed.", "The remaining notes are on the crystal's structure and ground state.", "With spin–orbit coupling a gap in r²SCAN+rVV10 is usually too narrow, so it needn't be nearer the real one than the gap without."], "caution": "Some of these results are doubtful; see the notes after them.", "values": {"surface_energy_J_per_m2": 0.51, "ionisation_energy_eV": 4.86, "electron_affinity_eV": 4.66, "ionisation_energy_hse06_eV": 4.98, "electron_affinity_hse06_eV": 4.42, "gap_at_face_eV": 0.2, "tensile_surface_stress_averaged_over_directions_N_per_m": 0.7, "outer_atoms_move_out_from_slab_middle_A": {"Sc": -0.19, "Te": {"least": 0.01, "greatest": 0.42}}}, "structure": {"cell": {"a": 7.126, "b": 12.337, "c": 7.16, "beta": 109.52}, "sites": [["Sc", "2a", 0, 0, 0], ["Sc", "2d", 0, 0.5, 0.5], ["Sc", "4g", 0, 0.3355, 0], ["Te", "4i", 0.2483, 0, 0.7453], ["Te", "8j", 0.2491, 0.3336, 0.7496]], "relaxed_in": "r²SCAN+rVV10", "starting_structure": "a calculated one from the Alexandria database", "slab": {"atoms": 60, "thickness_A": 17.5, "surface_cell": {"a": 9.22, "b": 11.67, "gamma": 71.3}}}, "ground_state": {"method": "r²SCAN+rVV10", "program": "dft", "energy_above_hull_meV_per_atom": 0, "magnetic_order": "none"}, "notes_on_the_results": {"notes": ["The values leave out spin–orbit coupling, which takes the crystal's gap from 0.20 to 0.00 eV, and can move both band edges. If it inverts the bands, the real face may have states that cross the gap.", "The remaining notes are on the crystal's structure and ground state.", "In r²SCAN+rVV10, a gap as narrow as this crystal's is often half the real one, or less.", "Spin–orbit coupling takes the ground state's density of states at the Fermi level from 0.00 to 0.02 per eV per atom."]}, "run_times": {"this_property": ["The learned potential PET-OMat, first guess at the structure, which DFT may not use (10 atoms): 8 s on 4 vCPUs (Intel Xeon).", "The learned potential PET-OMat, screening and relaxations of candidate slabs, 3 runs (at most 128 atoms): from 36 s (1 face) to 5.4 min (17 faces) on 16 vCPUs (AMD EPYC), summing to 6.6 min.", "r²SCAN+rVV10 relaxation in a fixed cell, 6 runs (cell with vacuum): from 30 s (30 atoms, 16 k-points, 4 steps) to 69 s (60 atoms, 6 k-points, 5 steps) on 16 vCPUs (AMD EPYC), summing to 4.5 min.", "r²SCAN+rVV10 single point, 11 runs: from 8 s (10 atoms, 144 k-points) to 58 s (60 atoms, 12 k-points, cell with vacuum) on 16 vCPUs (AMD EPYC), summing to 4.5 min.", "r²SCAN+rVV10 single point (10 atoms, 96 k-points): 12 s on 4 vCPUs (AMD EPYC).", "r²SCAN+rVV10 single point with band energies, 3 runs (cell with vacuum): from 58 s (40 atoms, 16 k-points, bands at 20 k-points) to 92 s (60 atoms, 12 k-points, bands at 14 k-points) on 16 vCPUs (AMD EPYC), summing to 3.8 min.", "r²SCAN+rVV10 single point with band energies, 2 runs (10 atoms, bands at 1 k-point): 13 s (63 k-points) and 13 s (4×4×4 k-mesh) on 4 vCPUs (AMD EPYC).", "HSE06 single point with band energies (10 atoms, 63 k-points, bands at 2 k-points): 38 s on 16 vCPUs (AMD EPYC).", "HSE06 single point, 3 runs (cell with vacuum): from 69 s (30 atoms, 9 k-points) to 2.2 min (40 atoms, 4 k-points) on 16 vCPUs (AMD EPYC), summing to 5.0 min.", "Together these used 6.7 vCPU-hours.", "These runs were for 3 cuts of its faces together."]}}